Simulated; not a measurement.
{"formula": "Mg4CdS5", "space_group": "I-4m2", "property": "elastic stiffness", "method": {"name": "r²SCAN, from the stresses under strains of about 1% with the atoms relaxed, at 0 K", "program": "dft", "known_error": "In our tests of r²SCAN on semiconductors and insulators without moments, the bulk modulus was typically 6% from the measured one (167 crystals), and the shear modulus 4%, mostly too high (57)."}, "notes": ["The constants are the independent ones, in Voigt's notation, with x along a and y in the plane of a and b.", "The first three moduli are a polycrystal's, as Hill's means of Reuss's and Voigt's bounds, and they give the sound speeds and the Debye temperature. The hydrostatic bulk modulus is a single crystal's, in the limit of zero pressure. The minimum conductivity is Cahill's estimate of what vibrations alone would carry in the same solid fully disordered, at high temperature, and isn't the crystal's.", "An elastically stable crystal can still have unstable vibrations.", "The remaining notes are on the crystal's structure and ground state.", "The gap in r²SCAN is typically 20 to 30% too narrow, by our tests."], "structure": {"cell": {"a": 4.037, "c": 28.479}, "sites": [["Mg", "4e", 0, 0, 0.2009], ["Mg", "4e", 0, 0, 0.3974], ["Cd", "2a", 0, 0, 0], ["S", "2c", 0, 0.5, 0.25], ["S", "4f", 0, 0.5, 0.054], ["S", "4f", 0, 0.5, 0.6518]], "relaxed_in": "r²SCAN", "starting_structure": "a calculated one, made by putting other elements into a structure from the Materials Project or the Crystallography Open Database and relaxing it with the learned potential PET-OMat"}, "values": {"bulk_modulus_GPa": 59.9, "shear_modulus_GPa": 20.2, "young_modulus_GPa": 54.5, "poisson_ratio": 0.35, "elastically_stable": true, "elastic_constants_GPa": {"C11": 94.1, "C12": 33.5, "C13": 52.6, "C33": 73.4, "C44": 30.4, "C66": 11.4}, "density_g_per_cm3": 2.65, "hydrostatic_bulk_modulus_GPa": 59.9, "bulk_modulus_bounds_GPa": [59.9, 59.9], "shear_modulus_bounds_GPa": [17.8, 22.6], "universal_anisotropy_index": 1.4, "bulk_over_shear_modulus": 2.96, "young_moduli_along_x_y_z_GPa": [56.1, 56.1, 30.0], "linear_compressibilities_along_x_y_z_per_TPa": [5.43, 5.43, 5.85], "longitudinal_sound_speed_km_per_s": 5.73, "transverse_sound_speed_km_per_s": 2.76, "mean_sound_speed_km_per_s": 3.11, "debye_temperature_K": 324, "minimum_lattice_thermal_conductivity_W_per_m_K": 0.77}, "ground_state": {"method": "r²SCAN", "program": "dft", "energy_above_hull_meV_per_atom": 27, "magnetic_order": "none"}, "notes_on_the_results": {"notes": ["The remaining notes are on the crystal's structure and ground state.", "Another structure of this formula, one from Alexandria in space group P3m1, lies 6 meV per atom below the crystal."]}, "run_times": {"this_property": ["r²SCAN relaxation in a fixed cell for the elastic constants, 2 runs (10 atoms, 81 k-points, 4 steps): 10 to 12 s each on 16 vCPUs (AMD EPYC).", "r²SCAN relaxation in a fixed cell for the elastic constants, 3 runs (10 atoms, 81 k-points): from 15 s (2 steps) to 29 s (3 steps) on 4 vCPUs (AMD EPYC), summing to 65 s.", "Together these used 10 vCPU-minutes."]}}